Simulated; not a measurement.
{"material": "amorphous SiO₂/largely crystalline HfO₂ with an oxide layer of Ge", "family": "dipole layers between amorphous silica and largely crystalline hafnia", "design": {"dopant": "Ge", "codopant": null, "share": 50}, "added_cations_1e14_per_cm2": {"Ge": 7.26}, "method": "Learned potentials made this structure. NEP89 quenched the two films, and PET-MAD relaxed them, and then, with every mass set to 25 u, melted the middle of the stack at 5000 K, held it at 3200 K for 4.5 ps, cooled it to 1400 K in 9 ps and then to 100 K, and relaxed it. r²SCAN at 500 eV (PAW, Γ point, dipole correction) then relaxed it for up to 12 steps, towards 0.12 eV/Å. Atoms tagged 0 stayed where the potentials put them, and those tagged 2 moved as one body. The undoped stacks' and crystalline oxides' values were calculated beforehand in the DFT code, with the same PAW files. A threshold shift is the vacuum step of a blank, which is the same stack with a layer of HfO₂, less this stack's.", "check_against_measurements": "This method missed its check: for six elements, differences between mean shifts were 0.32 V off, where 0.25 was allowed and predicting no change gives 0.44. That supports a large change's direction, and not its size. The other quantities are unchecked. No measured shift was compared for Ge.", "limits": "There is no silicon channel, gate metal or fixed charge, and the layer was put at the interface by hand. The potentials have no explicit long-range electrostatics. PET-MAD's energies favour large dipoles more than r²SCAN's do, so it probably exaggerates differences between layers. The slab's free faces can set its gap. The melt's height is fixed by an assumed volume for each oxide, which the added thickness mostly repeats.", "note": "This is one small glass. Its step scatters from glass to glass by 0.6 to 1.2 V, depending on the layer, so only the mean of many is a prediction. A state's shares are as the DFT code divides it among the atoms, and another division would give other shares.", "zero_of_the_shifts": "The blank only adds HfO₂ to HfO₂, which should shift nothing, yet its vacuum step lies 0.26 ± 0.05 V from that of the stack with no layer, for an unknown cause. So the zero of these shifts is unsure by about that much, and those from the blank were mostly more negative than the measured ones.", "threshold_shift_of_all_cells_V": {"mean": 0.011, "standard_error": 0.078, "cells": 122, "mean_from_the_stack_with_no_layer": 0.277}, "r2SCAN": {"vacuum_step_hafnia_less_silica_eV": 0.388, "slab_gap_eV": 3.172, "highest_filled_state_shares": {"O": 0.95, "Si": 0.0, "Hf": 0.05, "Ge": 0.0}, "lowest_empty_state_shares": {"O": 0.62, "Si": 0.1, "Hf": 0.04, "Ge": 0.24}, "threshold_shift_V": -0.935, "largest_force_left_eV_per_angstrom": 0.09, "dopants": {"Ge": {"effective_coordination_number": 4.12, "oxygen_bond_angstrom": 1.77, "share_of_its_oxygens_on_Si": 0.31, "share_of_its_oxygens_on_Hf": 0.62}}, "Si_O_Si_bridges": 43, "oxygens_on_one_Si": 10, "O_O_bonds": 0}, "structure_from_the_learned_potentials": {"cell_angstrom": [10.5, 10.5, 29.0], "elements": "O O Si Si O O O O O Si O O O Si Si Si O O Si O Si O O Si O Si O Si O O O O O O O Si Si O Si O Si Si Si O O O Si Si O Si O O O O Si O O Si O O O O O O Si O O O O O Si O Hf O O O O Hf Hf Hf O O O O O Hf O Hf O Hf O O O O Hf Hf O O Hf O O O Hf Hf Hf O O O O Hf O O Hf O O Hf Hf O O O O O O O O Hf O Hf O O O O Hf O O O Hf Hf O Hf O O Hf O O Ge O Ge O O Ge O O Ge O Ge O O O O Ge Ge Ge O O O O O", "tags": "010111000101001111101011001110110110000000100001010000011011101101010011221212221111212121112222121211121222112221121122122111121112122122211212111111111111111111111111", "positions_angstrom": [[4.548, 9.423, 6.275], [9.875, 3.473, 9.347], [1.286, 8.733, 8.884], [0.772, 2.686, 9.663], [7.259, 8.224, 14.92], [1.477, 8.99, 10.476], [8.358, 1.677, 8.445], [8.595, 7.397, 7.738], [8.01, 4.345, 7.55], [3.985, 6.493, 10.202], [7.079, 8.586, 5.785], [0.99, 1.886, 11.083], [4.397, 6.359, 8.662], [4.321, 5.8, 7.165], [5.469, 9.0, 10.121], [0.969, 7.428, 10.657], [8.645, 8.854, 10.327], [1.497, 7.449, 16.354], [7.772, 6.152, 11.799], [0.946, 1.65, 8.427], [8.042, 7.663, 9.282], [2.76, 8.645, 8.196], [5.968, 1.529, 9.679], [2.388, 1.878, 11.97], [8.089, 6.135, 5.559], [7.242, 4.876, 6.206], [4.475, 10.07, 9.417], [4.365, 1.209, 9.55], [4.947, 0.282, 14.554], [6.336, 0.711, 5.303], [4.547, 7.838, 10.824], [2.346, 6.449, 10.632], [6.229, 2.314, 7.342], [6.372, 9.736, 11.253], [1.997, 3.793, 9.627], [0.662, 1.818, 6.816], [0.393, 9.435, 6.209], [3.767, 2.085, 8.277], [6.037, 2.273, 5.745], [2.039, 2.406, 6.24], [8.977, 3.139, 8.014], [6.831, 1.205, 8.343], [8.233, 9.492, 14.684], [0.237, 0.528, 5.91], [6.647, 10.227, 7.722], [4.456, 2.57, 5.604], [3.451, 2.866, 6.86], [7.79, 9.105, 11.752], [1.895, 8.942, 5.767], [10.49, 5.815, 12.742], [9.952, 2.892, 6.731], [6.951, 3.549, 5.233], [3.434, 4.455, 7.142], [9.718, 8.455, 5.616], [8.378, 7.651, 6.151], [3.557, 1.45, 10.92], [8.909, 5.492, 12.766], [3.227, 8.516, 6.622], [6.464, 8.105, 9.173], [0.093, 7.275, 11.956], [7.535, 0.15, 15.663], [3.613, 6.975, 6.295], [4.002, 6.294, 13.303], [4.163, 5.057, 11.074], [6.135, 9.835, 6.225], [8.159, 6.292, 10.199], [0.512, 7.299, 9.06], [7.491, 7.638, 12.323], [0.296, 9.447, 7.822], [5.799, 5.492, 6.599], [4.96, 5.142, 12.706], [8.312, 9.902, 13.085], [1.443, 0.018, 22.237], [5.278, 8.772, 21.758], [3.304, 2.916, 15.661], [0.075, 0.021, 23.71], [8.999, 4.077, 19.179], [9.28, 1.767, 23.337], [1.442, 7.018, 22.236], [9.28, 8.766, 23.34], [9.332, 7.333, 17.247], [0.664, 9.415, 17.822], [1.222, 2.16, 17.793], [9.134, 3.46, 16.524], [5.323, 7.021, 23.716], [7.946, 7.301, 18.754], [8.135, 0.017, 23.765], [5.377, 5.241, 19.478], [2.555, 1.768, 21.953], [10.469, 5.173, 19.657], [9.376, 0.811, 17.402], [2.665, 0.25, 16.087], [0.076, 7.02, 23.71], [8.135, 3.518, 23.764], [4.028, 8.766, 23.341], [6.692, 7.018, 22.242], [4.436, 8.216, 15.761], [0.028, 5.273, 21.753], [2.617, 6.809, 14.69], [7.803, 1.768, 21.954], [2.392, 1.1, 13.389], [2.703, 3.421, 12.416], [7.624, 3.677, 17.793], [1.443, 3.518, 22.236], [2.418, 0.216, 18.497], [8.134, 7.017, 23.767], [5.324, 0.02, 23.715], [7.804, 5.269, 21.953], [5.527, 0.542, 17.41], [5.336, 1.715, 19.487], [7.806, 8.767, 21.954], [5.324, 3.52, 23.716], [4.027, 5.267, 23.342], [1.253, 10.358, 20.081], [1.261, 3.616, 20.166], [4.028, 1.766, 23.343], [4.854, 4.244, 15.82], [3.407, 2.164, 18.782], [0.028, 8.772, 21.753], [5.277, 5.272, 21.759], [3.197, 8.854, 18.311], [0.075, 3.519, 23.708], [2.882, 3.518, 23.764], [5.437, 3.871, 17.787], [9.41, 6.926, 20.006], [7.658, 0.056, 18.015], [4.49, 6.954, 18.762], [6.692, 0.017, 22.243], [6.437, 10.375, 19.868], [1.208, 4.963, 17.999], [6.532, 8.498, 17.641], [2.883, 0.017, 23.765], [0.075, 8.728, 19.684], [0.028, 1.772, 21.751], [2.556, 8.768, 21.95], [8.709, 9.268, 19.146], [9.279, 5.268, 23.338], [6.691, 3.518, 22.242], [5.276, 1.773, 21.758], [2.637, 6.636, 18.055], [6.438, 7.2, 20.168], [2.882, 7.017, 23.763], [4.965, 8.837, 19.532], [2.555, 5.268, 21.952], [6.39, 2.726, 15.753], [2.226, 1.727, 15.066], [3.395, 4.848, 19.061], [5.946, 1.076, 15.774], [6.052, 5.938, 15.828], [1.408, 7.078, 19.774], [2.207, 3.513, 18.672], [5.075, 4.003, 13.778], [7.278, 1.899, 18.62], [6.083, 7.63, 16.069], [0.931, 5.94, 14.02], [2.262, 4.554, 11.17], [6.395, 5.375, 12.002], [7.086, 5.587, 18.312], [3.362, 5.709, 16.243], [3.982, 0.092, 19.842], [0.021, 8.379, 16.545], [3.67, 9.666, 15.058], [10.248, 2.166, 16.765], [2.618, 8.741, 14.063], [9.764, 9.203, 15.184], [0.509, 1.941, 15.181], [6.151, 3.489, 20.196], [0.591, 4.794, 11.646]]}, "structure_after_r2SCAN": {"cell_angstrom": [10.5, 10.5, 29.0], "elements": "O O Si Si O O O O O Si O O O Si Si Si O O Si O Si O O Si O Si O Si O O O O O O O Si Si O Si O Si Si Si O O O Si Si O Si O O O O Si O O Si O O O O O O Si O O O O O Si O Hf O O O O Hf Hf Hf O O O O O Hf O Hf O Hf O O O O Hf Hf O O Hf O O O Hf Hf Hf O O O O Hf O O Hf O O Hf Hf O O O O O O O O Hf O Hf O O O O Hf O O O Hf Hf O Hf O O Hf O O Ge O Ge O O Ge O O Ge O Ge O O O O Ge Ge Ge O O O O O", "tags": "010111000101001111101011001110110110000000100001010000011011101101010011221212221111212121112222121211121222112221121122122111121112122122211212111111111111111111111111", "positions_angstrom": [[4.548, 9.423, 6.275], [9.859, 3.47, 9.342], [1.286, 8.733, 8.884], [0.75, 2.679, 9.657], [7.284, 8.003, 14.718], [1.469, 8.988, 10.475], [8.358, 1.677, 8.445], [8.595, 7.397, 7.738], [8.01, 4.345, 7.55], [3.974, 6.457, 10.203], [7.079, 8.586, 5.785], [0.959, 1.851, 11.05], [4.397, 6.359, 8.662], [4.321, 5.8, 7.165], [5.448, 8.971, 10.086], [0.961, 7.425, 10.66], [8.643, 8.806, 10.26], [1.512, 7.196, 16.162], [7.731, 6.066, 11.684], [0.946, 1.65, 8.427], [8.016, 7.624, 9.253], [2.76, 8.645, 8.196], [5.965, 1.527, 9.671], [2.362, 1.839, 11.927], [8.089, 6.135, 5.559], [7.242, 4.876, 6.206], [4.465, 10.061, 9.396], [4.368, 1.202, 9.537], [4.981, 0.029, 14.316], [6.336, 0.711, 5.303], [4.541, 7.81, 10.808], [2.343, 6.442, 10.651], [6.229, 2.314, 7.342], [6.371, 9.724, 11.183], [1.98, 3.764, 9.578], [0.662, 1.818, 6.816], [0.393, 9.435, 6.209], [3.767, 2.085, 8.277], [6.037, 2.273, 5.745], [2.039, 2.406, 6.24], [8.977, 3.139, 8.014], [6.831, 1.205, 8.343], [8.26, 9.276, 14.54], [0.237, 0.528, 5.91], [6.647, 10.227, 7.722], [4.456, 2.57, 5.604], [3.451, 2.866, 6.86], [7.765, 9.035, 11.664], [1.895, 8.942, 5.767], [10.434, 5.736, 12.642], [9.952, 2.892, 6.731], [6.951, 3.549, 5.233], [3.434, 4.455, 7.142], [9.718, 8.455, 5.616], [8.378, 7.651, 6.151], [3.546, 1.472, 10.876], [8.852, 5.436, 12.676], [3.227, 8.516, 6.622], [6.44, 8.072, 9.132], [0.046, 7.237, 11.924], [7.547, -0.093, 15.512], [3.613, 6.975, 6.295], [4.02, 6.069, 13.148], [4.127, 4.945, 10.932], [6.135, 9.835, 6.225], [8.164, 6.226, 10.101], [0.512, 7.299, 9.06], [7.377, 7.555, 12.151], [0.296, 9.447, 7.822], [5.799, 5.492, 6.599], [4.976, 4.93, 12.542], [8.349, 9.776, 12.973], [1.427, -0.321, 21.984], [5.262, 8.434, 21.505], [3.293, 2.684, 15.499], [0.058, -0.317, 23.457], [9.02, 3.71, 18.939], [9.264, 1.429, 23.085], [1.426, 6.68, 21.983], [9.264, 8.428, 23.087], [9.319, 7.047, 16.981], [0.657, 9.145, 17.603], [1.242, 1.853, 17.539], [9.119, 3.158, 16.283], [5.307, 6.682, 23.463], [7.944, 6.993, 18.512], [8.118, -0.321, 23.513], [5.387, 4.946, 19.238], [2.539, 1.429, 21.701], [10.468, 4.835, 19.409], [9.372, 0.522, 17.238], [2.702, -0.022, 15.898], [0.059, 6.682, 23.458], [8.118, 3.18, 23.512], [4.011, 8.428, 23.088], [6.675, 6.68, 21.989], [4.443, 7.973, 15.513], [0.011, 4.935, 21.5], [2.634, 6.606, 14.526], [7.787, 1.43, 21.701], [2.424, 0.96, 13.263], [2.609, 3.391, 12.391], [7.618, 3.367, 17.57], [1.426, 3.18, 21.984], [2.413, -0.096, 18.287], [8.118, 6.679, 23.514], [5.307, -0.319, 23.462], [7.787, 4.93, 21.7], [5.49, 0.227, 17.177], [5.316, 1.385, 19.282], [7.789, 8.429, 21.701], [5.307, 3.181, 23.464], [4.011, 4.929, 23.09], [1.241, 10.037, 19.848], [1.268, 3.283, 19.91], [4.012, 1.428, 23.09], [4.862, 3.995, 15.595], [3.42, 1.861, 18.554], [0.012, 8.434, 21.501], [5.261, 4.934, 21.506], [3.178, 8.525, 18.112], [0.058, 3.181, 23.456], [2.866, 3.18, 23.512], [5.435, 3.64, 17.512], [9.405, 6.584, 19.735], [7.65, -0.248, 17.814], [4.531, 6.642, 18.449], [6.676, -0.322, 21.99], [6.424, 10.041, 19.626], [1.218, 4.652, 17.745], [6.532, 8.206, 17.401], [2.866, -0.321, 23.512], [0.07, 8.407, 19.452], [0.011, 1.434, 21.499], [2.54, 8.43, 21.697], [8.709, 8.946, 18.919], [9.263, 4.929, 23.086], [6.675, 3.18, 21.989], [5.26, 1.435, 21.506], [2.646, 6.337, 17.85], [6.428, 6.866, 19.914], [2.866, 6.679, 23.511], [4.952, 8.509, 19.308], [2.539, 4.93, 21.699], [6.383, 2.453, 15.52], [2.211, 1.476, 14.968], [3.4, 4.552, 18.837], [5.942, 0.808, 15.578], [6.068, 5.691, 15.536], [1.401, 6.75, 19.533], [2.226, 3.212, 18.426], [5.103, 3.726, 13.526], [7.22, 1.593, 18.365], [6.088, 7.374, 15.832], [0.921, 5.771, 13.879], [2.226, 4.523, 11.123], [6.375, 5.241, 11.801], [7.121, 5.275, 18.065], [3.385, 5.459, 16.01], [3.971, -0.235, 19.62], [0.023, 8.109, 16.339], [3.692, 9.435, 14.817], [10.224, 1.868, 16.573], [2.626, 8.521, 13.821], [9.792, 8.955, 14.982], [0.491, 1.627, 14.995], [6.136, 3.176, 19.923], [0.528, 4.78, 11.484]]}, "run_times": ["melt and quench of 2 cells with the learned potential PET-MAD, 64 runs (168 atoms): 2,081 to 5,471 s each on 4 vCPUs (AMD EPYC, Intel Xeon).", "r²SCAN relaxation, 127 runs (168 atoms): 105 to 749 s each on 16 vCPUs (AMD EPYC, Intel Xeon).", "HSE06 single point, 4 runs (168 atoms): 431 to 1,491 s each on 16 vCPUs (AMD EPYC, Intel Xeon)."]}